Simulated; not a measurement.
{"formula": "La2ZnSe4", "space_group": "P2_1/m", "property": "electric field gradients and quadrupole couplings", "method": {"name": "r²SCAN+rVV10", "program": "dft", "known_error": "In our tests on 74 crystals, 83 quadrupole couplings of various elements lay typically 10% from the measured ones, and within 25% four times in five, though small ones can be far off."}, "notes": ["The gradients are for atoms at rest. Vzz is the tensor's principal value of largest size. A coupling is the size of eQVzz/h, for the isotope's tabulated quadrupole moment Q (Stone, IAEA, INDC(NDS)-0833, 2021). A site's number counts its element's sites in the structure's order."], "caution": "Some of these results are doubtful; see the notes after them.", "values": {"sites": {"La1": {"Vzz_1e21_V_per_m2": -10.8, "asymmetry": 0.99, "isotope": "139La", "quadrupole_coupling_size_MHz": 53.9, "highest_NQR_line_MHz": 10.3}, "La2": {"Vzz_1e21_V_per_m2": -9.54, "asymmetry": 0.81, "Vzz_axis": "at 40° to its shortest bond (to Se)", "isotope": "139La", "quadrupole_coupling_size_MHz": 47.5, "highest_NQR_line_MHz": 9.47}, "Zn": {"Vzz_1e21_V_per_m2": -1.14, "asymmetry": 0.72, "isotope": "67Zn", "quadrupole_coupling_size_MHz": 3.37, "highest_NQR_line_MHz": 0.933}, "Se1": {"Vzz_1e21_V_per_m2": 10.3, "asymmetry": 0.25}, "Se2": {"Vzz_1e21_V_per_m2": 10.4, "asymmetry": 0.43}, "Se3": {"Vzz_1e21_V_per_m2": 4.38, "asymmetry": 0.8}}}, "structure": {"cell": {"a": 6.805, "b": 6.868, "c": 8.273, "beta": 107.83}, "sites": [["La", "2e", 0.2274, 0.25, 0.0576], ["La", "2e", 0.2431, 0.25, 0.5608], ["Zn", "2e", 0.76, 0.25, 0.1918], ["Se", "2e", 0.5648, 0.25, 0.8944], ["Se", "2e", 0.5649, 0.25, 0.3897], ["Se", "4f", 0.0113, 0.5105, 0.2564]], "relaxed_in": "r²SCAN+rVV10", "starting_structure": "a calculated one from the Alexandria database"}, "ground_state": {"method": "r²SCAN+rVV10", "program": "dft", "energy_above_hull_meV_per_atom": 85, "magnetic_order": "none"}, "notes_on_the_results": {"notes": ["Where the asymmetry is near 1, Vzz's sign and axis say little.", "The remaining notes are on the crystal's structure and ground state.", "At its size, the gap in r²SCAN+rVV10 is typically 20 to 40% too narrow, by our tests, and can be under half the real one."]}, "run_times": {"this_property": ["r²SCAN+rVV10 single point with electric field gradients (14 atoms, 120 k-points): 14 s on 16 vCPUs (AMD EPYC)."]}}